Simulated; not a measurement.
{"formula": "BaSm2ZnO5", "space_group": "Pnma", "property": "relaxed structure and ground state", "method": {"name": "PBE0", "program": "our DFT code", "in_general": "The crystal is relaxed with density functional theory in our DFT code, a plane-wave PAW code, using PBE0, a hybrid functional with a quarter of exact exchange, with spin. DFT starts from a learned potential's guess (PET-MAD or PET-OMat) where that lies near the starting structure, and from the starting structure too where the guess goes far. A few collinear magnetic orders are tried wherever a moment survives, and the relaxation keeps the starting symmetry unless such an order lowers it. All this is at 0 K, for perfectly ordered crystals, without zero-point energy, spin–orbit coupling, a Hubbard U or long-range dispersion forces. Here r²SCAN relaxes each crystal first and searches its magnetic orders. PBE0 then relaxes it again on a coarser k-mesh, and its energy is corrected to the usual mesh by the change that r²SCAN shows between the two. In HSE06, where we tested it, that leaves an error of about 2 meV per atom in an insulator, and up to 20 in a metal. Where both functionals give a crystal no moments and a gap of over 0.15 eV, and r²SCAN shows that the coarser mesh displaces its structure, that is corrected in the same way.", "caveats": ["Holding 4f in the core can leave false steps in formation energy against La and Lu, which keep it in the valence. We haven't measured them in PBE0. A frozen 4f shell overstates the lanthanides' contraction. In our r²SCAN tests against measured cells, insulators' volumes were typically 2% too large with Pr or Nd and 1 to 2% too small with Dy to Tm, against 0.5% too large with Y, La or Lu.", "Our PAW files hold the 4f electrons of Sm in the core, as those of a trivalent ion, so its 4f moments and levels are left out unless a method treats that shell by name."]}, "notes": ["Sm is calculated as trivalent, with its 4f electrons held in the core, so their moment and levels are left out. Its PAW file is pslibrary's, regenerated by Quantum ESPRESSO 7.5's atomic code with an added f projector that was set by agreement with VASP.", "Holding 4f in the core can leave false steps in formation energy against La and Lu, which keep it in the valence. We haven't measured them in PBE0. A frozen 4f shell overstates the lanthanides' contraction. In our r²SCAN tests against measured cells, insulators' volumes were typically 2% too large with Pr or Nd and 1 to 2% too small with Dy to Tm, against 0.5% too large with Y, La or Lu."], "structure": {"cell": {"a": 12.548, "b": 5.798, "c": 7.216}, "sites": [["Ba", "4c", 0.0991, 0.25, 0.0766], ["Sm", "4c", 0.2079, 0.25, 0.6178], ["Sm", "4c", 0.4254, 0.25, 0.8981], ["Zn", "4c", 0.3503, 0.25, 0.3087], ["O", "4c", 0.4017, 0.25, 0.5675], ["O", "8d", 0.0659, 0.5061, 0.6671], ["O", "8d", 0.2247, 0.0045, 0.3524]], "relaxed_in": "PBE0", "starting_structure": "a measured one from the Crystallography Open Database", "before_relaxation": {"space_group": "Pnma", "cell": {"a": 12.588, "b": 5.812, "c": 7.204}, "sites": [["Ba", "4c", 0.0988, 0.25, 0.0754], ["Sm", "4c", 0.208, 0.25, 0.6186], ["Sm", "4c", 0.425, 0.25, 0.8965], ["Zn", "4c", 0.3501, 0.25, 0.311], ["O", "4c", 0.4004, 0.25, 0.5663], ["O", "8d", 0.0708, 0.5226, 0.6692], ["O", "8d", 0.2174, 0.002, 0.3566]]}}, "values": {"volume_Å3_per_atom": 14.58, "density_g_per_cm3": 7.38, "band_gap_eV": 5.31, "least_direct_gap_eV": 5.31, "magnetic_order_without_4f_moments": "none"}, "measured": ["Measured at an unlisted temperature: a = 12.588 Å, b = 5.812 Å and c = 7.204 Å (Kaduk et al., Journal of Research of the National Institute of Standards and Technology, 1999; COD 1521347). The relaxed volume is 0.4% smaller. In the measured cell, the relaxed fractional coordinates put every atom within 0.12 Å of its measured place."], "notes_on_the_results": {"notes": ["Relaxed BaSm₂ZnO₅: space group Pnma, 36 atoms in the primitive cell, 14.58 Å³ per atom, 7.38 g/cm³", "Neighbours: Ba has 11 O at 2.69 to 3.33 Å and 1 Zn at 3.23 Å. Sm1 and Sm2 have 7 O at 2.35 to 2.46 Å and 1 Zn at 2.86 to 3.11 Å. Zn has 5 O (1 at 1.98, 2 at 2.04 and 2 at 2.15 Å) and 2 Sm at 2.86 and 3.11 Å [ZnO₅ square pyramid]. O1 has 1 Zn at 1.98 Å, 2 Sm at 2.40 and 2.46 Å and 3 Ba (1 at 2.69 and 2 at 2.90 Å). O2 and O3 have 1 Zn at 2.04 to 2.15 Å, 3 Sm at 2.35 to 2.42 Å and 2 Ba at 2.91 to 3.33 Å. The shortest Sm–Sm distance is 3.40 Å, Ba–Sm 3.58 Å and Ba–Ba 3.98 Å.", "Formation energy: −2.942 eV per atom, from bcc Ba (space group Im-3m), rhombohedral Sm (space group R-3m), hcp Zn (space group P6_3/mmc) and O₂ molecules.", "Magnetism: no moments. Sm's 4f moment is left out, since its 4f electrons are held in the core.", "r²SCAN had relaxed the crystal to 14.59 Å³ per atom.", "Band gap (PBE0): 5.31 eV, direct, at Γ. On this structure r²SCAN's gap is 3.56 eV, and direct."]}, "run_times": {"this_calculation": ["The learned potential PET-OMat, first guess at the structure, which DFT may not use (36 atoms): 8 s on 4 vCPUs (Intel Xeon).", "Our DFT code, r²SCAN single point, 2 runs (36 atoms): 11 s (8 k-points) and 28 s (16 k-points, spin-polarised) on 4 vCPUs (AMD EPYC).", "Our DFT code, r²SCAN single point, 2 runs (36 atoms, 105 k-points): 12 to 46 s each on 16 vCPUs (AMD EPYC).", "Our DFT code, r²SCAN relaxation (36 atoms, 16 k-points, 5 steps): 11 s on 16 vCPUs (AMD EPYC).", "Our DFT code, PBE0 relaxation (36 atoms, 8 k-points, 6 steps): 7.0 min on 16 vCPUs (AMD EPYC).", "Our DFT code, r²SCAN single point with band energies, 3 runs (36 atoms, 16 k-points): from 8 s (bands at 12 k-points) to 23 s (bands at 58 k-points) on 16 vCPUs (AMD EPYC), summing to 40 s.", "Our DFT code, r²SCAN single point with band energies (36 atoms, 16 k-points, bands at 6 k-points): 20 s on 4 vCPUs (AMD EPYC).", "Our DFT code, PBE0 single point with band energies (36 atoms, 18 k-points, bands at 3 k-points): 3.1 min on 16 vCPUs (AMD EPYC).", "Together these used 3.3 vCPU-hours."]}}